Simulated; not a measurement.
{"formula": "Cu2ZnSnS4", "space_group": "Pmn2_1", "property": "relaxed structure and formation energy", "method": {"name": "r²SCAN", "program": "dft", "known_error": "On compounds other than oxides and halides in our tests, it missed measured formation enthalpies by 0.06 eV per atom and volumes by 1.6% on average. Its competing phases and elements may have used one too. Put on one zero, their energies agreed within 0.13 meV per atom in nine of ten, but about one magnetic run in fifty ended in another state."}, "notes": ["A learned potential took the relaxation's first steps, and DFT finished it. No distortion of lower symmetry was looked for, except any that an order of spins or orbitals brings, so the crystal may be unstable against one.", "The values with spin–orbit coupling rest on a further run, with no atom moved. All the others leave it out.", "The hull is built from a list of measured and predicted phases of these elements, in the same method. Most of those were relaxed by a learned potential and then loosely by DFT, which in a few left the potential's cell as it was.", "In our tests the cohesive energies of 22 transition metals missed by 0.4 eV per atom on average, and a compound carries its elements' errors in proportion.", "A label such as S1 counts that element's sites, in the structure's order.", "The formation energy is relative to fcc Cu, hcp Zn, grey Sn and orthorhombic S₈.", "A real form can lie above another if it is made at high pressure or temperature. DFT can also misrank two forms, as r²SCAN puts rutile above anatase, and hcp Co above bcc.", "r²SCAN puts Cu's and Ag's filled d levels too high, so such a compound's gap is typically 0.6 to 1.1 eV too narrow, and can close."], "caution": "Some of these results are doubtful; see the notes after them.", "values": {"formation_energy_eV_per_atom": -0.566, "energy_above_hull_meV_per_atom": 10, "cohesive_energy_eV_per_atom": 3.61, "band_gap_eV": 0.39, "gap_is_direct": true, "least_direct_gap_eV": 0.39, "density_g_per_cm3": 4.6, "volume_Å3_per_atom": 19.83, "magnetic_order": "none", "formation_energy_with_spin_orbit_eV_per_atom": -0.564, "band_gap_with_spin_orbit_eV": 0.39, "least_direct_gap_with_spin_orbit_eV": 0.39, "dimensions_of_bonding": 3, "is_polar": true, "nearest_neighbours_Å": {"Cu–S": 2.29, "Zn–S": 2.34, "Sn–S": 2.43}, "neighbours": {"Cu": "4 S (1 at 2.29, 1 at 2.30 and 2 at 2.31 Å) [CuS₄ tetrahedron]", "Zn": "4 S (1 at 2.34 and 3 at 2.35 Å) [ZnS₄ tetrahedron, angles 104 to 112°]", "Sn": "4 S (1 at 2.43 and 3 at 2.44 Å) [SnS₄ tetrahedron]", "S1": "2 Cu at 2.31 Å, 1 Zn at 2.35 Å and 1 Sn at 2.43 Å", "S2": "2 Cu at 2.30 Å, 1 Zn at 2.34 Å and 1 Sn at 2.44 Å", "S3": "2 Cu at 2.29 and 2.31 Å, 1 Zn at 2.35 Å and 1 Sn at 2.44 Å"}, "shortest_distances_of_other_pairs_Å": {"Cu–Cu": 3.79, "Cu–Sn": 3.79, "Cu–Zn": 3.8, "Zn–Sn": 3.8}, "lowest_mixture_of_other_formulas": [{"formula": "Cu3SnS4", "space_group": "I-42m", "share_of_atoms": 0.667, "formation_energy_eV_per_atom": -0.435, "structure_is_from": "Alexandria"}, {"formula": "ZnS", "space_group": "F-43m", "share_of_atoms": 0.25, "formation_energy_eV_per_atom": -0.982, "structure_is_from": "the Materials Project"}, {"formula": "SnS", "space_group": "Pnma", "share_of_atoms": 0.083, "formation_energy_eV_per_atom": -0.488, "structure_is_from": "the Materials Project"}], "energy_above_that_mixture_meV_per_atom": 10}, "measured": ["Measured on Cu2ZnSnS4 (I-4): density 4.404 g/cm³ (single crystal).", "Measured on Cu2ZnSnS4 (tetragonal, I-4): density 4.6 g/cm³.", "Measured on Cu2ZnSnS4 (kesterite, I-4): density 4.56 g/cm³.", "Measured on Cu2ZnSnS4 (I-4): formation enthalpy -467.6 kJ/mol.", "Measured on Cu2ZnSnS4 (I-4): formation enthalpy -468 kJ/mol (at 298 K, by reaction calorimetry from simple sulphides).", "Measured on ZnCu2SnS4 (I-4): volume 20.02 Å³/atom (293 K, diffraction)."], "structure": {"cell": {"a": 7.607, "b": 6.615, "c": 6.304}, "sites": [["Cu", "4b", 0.2508, 0.1683, 0], ["Zn", "2a", 0, 0.3341, 0.4953], ["Sn", "2a", 0, 0.664, 0.9957], ["S", "2a", 0, 0.3177, 0.867], ["S", "2a", 0, 0.671, 0.383], ["S", "4b", 0.2432, 0.1554, 0.3628]], "relaxed_in": "r²SCAN", "before_relaxation": {"source": "a calculated one from the Materials Project", "space_group": "Pmn2_1", "cell": {"a": 7.728, "b": 6.688, "c": 6.375}, "sites": [["Cu", "4b", 0.2476, 0.1699, 0], ["Zn", "2a", 0, 0.3404, 0.497], ["Sn", "2a", 0, 0.6697, 0.997], ["S", "2a", 0, 0.3211, 0.8694], ["S", "2a", 0, 0.6775, 0.386], ["S", "4b", 0.2406, 0.155, 0.3636]]}}, "notes_on_the_results": {"notes": ["With a gap as narrow as this crystal's, r²SCAN can put the wrong valley lowest, as it does in Ge.", "Through its 4 S, Cu shares corners with 4 Cu (Cu–S–Cu 111 to 114°), 4 Zn and 4 Sn. Through its 4 S, Zn shares corners with 8 Cu and 4 Sn. Through its 4 S, Sn shares corners with 8 Cu and 4 Zn.", "Another structure of this formula, a measured one (COD 4328658) in space group I-4, lies 8 meV per atom below the crystal. That structure has a formation energy of −0.574 eV per atom and 19.9 Å³ per atom, and is listed with 8 atoms in its primitive cell. On its own mesh of k-points, that structure's gap is 0.5 eV in r²SCAN (a full calculation, which looks between those k-points, may find it up to 1 eV narrower, or closed).", "The relaxed crystal is itself among the listed phases, one from the Materials Project, and the Materials Project or the COD lists a sample in its space group.", "No moments survive from a start with parallel spins.", "The band gap is direct, at Γ."]}, "run_times": {"relaxation_and_ground_state": ["r²SCAN single point, 6 runs (16 atoms): from 12 s (36 k-points, light settings) to 58 s (128 k-points) on 4 vCPUs (AMD EPYC), summing to 3.0 min.", "r²SCAN relaxation (16 atoms, 72 k-points, 5 steps): 11 s on 16 vCPUs (AMD EPYC).", "r²SCAN single point with band energies (16 atoms, 72 k-points, bands at 95 k-points): 18 s on 16 vCPUs (AMD EPYC).", "r²SCAN single point with band energies (16 atoms, 72 k-points, bands at 4 k-points): 23 s on 4 vCPUs (AMD EPYC).", "r²SCAN+SOC single point with band energies (16 atoms, 36 k-points, bands at 13 k-points): 28 s on 16 vCPUs (Intel Xeon).", "Together these used 29 vCPU-minutes."]}}